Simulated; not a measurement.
{"material": "amorphous SiO₂/largely crystalline HfO₂ with an oxide layer of 50% Be and 50% Ra", "family": "dipole layers between amorphous silica and largely crystalline hafnia", "design": {"dopant": "Ra", "codopant": "Be", "share": 50}, "added_cations_1e14_per_cm2": {"Be": 3.63, "Ra": 3.63}, "method": "Learned potentials made this structure. NEP89 quenched the two films, and PET-MAD relaxed them, and then, with every mass set to 25 u, melted the middle of the stack at 5000 K, held it at 3200 K for 4.5 ps, cooled it to 1400 K in 9 ps and then to 100 K, and relaxed it. r²SCAN at 500 eV (PAW, Γ point, dipole correction) then relaxed it for up to 12 steps, towards 0.12 eV/Å. Atoms tagged 0 stayed where the potentials put them, and those tagged 2 moved as one body. The undoped stacks' and crystalline oxides' values were calculated beforehand in the DFT code, with the same PAW files. A threshold shift is the vacuum step of a blank, which is the same stack with a layer of HfO₂, less this stack's.", "check_against_measurements": "This method missed its check: for six elements, differences between mean shifts were 0.32 V off, where 0.25 was allowed and predicting no change gives 0.44. That supports a large change's direction, and not its size. The other quantities are unchecked. No measured shift was compared for Be. No measured shift was compared for Ra.", "limits": "There is no silicon channel, gate metal or fixed charge, and the layer was put at the interface by hand. The potentials have no explicit long-range electrostatics. PET-MAD's energies favour large dipoles more than r²SCAN's do, so it probably exaggerates differences between layers. The slab's free faces can set its gap. The melt's height is fixed by an assumed volume for each oxide, which the added thickness mostly repeats.", "note": "This is one small glass. Its step scatters from glass to glass by 0.6 to 1.2 V, depending on the layer, so only the mean of many is a prediction. A state's shares are as the DFT code divides it among the atoms, and another division would give other shares.", "zero_of_the_shifts": "The blank only adds HfO₂ to HfO₂, which should shift nothing, yet its vacuum step lies 0.26 ± 0.05 V from that of the stack with no layer, for an unknown cause. So the zero of these shifts is unsure by about that much, and those from the blank were mostly more negative than the measured ones.", "threshold_shift_of_all_cells_V": {"mean": -0.628, "standard_error": 0.077, "cells": 128, "mean_from_the_stack_with_no_layer": -0.363}, "r2SCAN": {"vacuum_step_hafnia_less_silica_eV": -1.343, "slab_gap_eV": 3.702, "highest_filled_state_shares": {"O": 0.91, "Si": 0.0, "Hf": 0.02, "Be": 0.07, "Ra": 0.01}, "lowest_empty_state_shares": {"O": 0.39, "Si": 0.0, "Hf": 0.61, "Be": 0.0, "Ra": 0.0}, "threshold_shift_V": 0.367, "largest_force_left_eV_per_angstrom": 0.082, "dopants": {"Be": {"effective_coordination_number": 2.78, "oxygen_bond_angstrom": 1.543, "share_of_its_oxygens_on_Si": 0.64, "share_of_its_oxygens_on_Hf": 0.27}, "Ra": {"effective_coordination_number": 5.8, "oxygen_bond_angstrom": 2.811, "share_of_its_oxygens_on_Si": 0.52, "share_of_its_oxygens_on_Hf": 0.52}}, "Si_O_Si_bridges": 42, "oxygens_on_one_Si": 12, "O_O_bonds": 0}, "structure_from_the_learned_potentials": {"cell_angstrom": [10.5, 10.5, 29.0], "elements": "O O O O O O Si O Si Si Si O O O O O Si Si Si O O O O O O Si Si Si O O O Si O O O O Si O O O O Si O O O O Si Si O O Si Si O O Si O O O O O Si Si Si Si O O O Si O O O Si O O Hf O O Hf O Hf O O O Hf O Hf O O O O Hf O Hf Hf Hf Hf O O O O O O Hf O O O Hf O Hf O O O O Hf O O Hf Hf O O O Hf O O Hf O Hf O O O Hf Hf O O O Hf Hf O O O O Hf O O O O Be Ra Ra Be O Ra O O O Ra O O Be Be", "tags": "1011100110110100010100100110001000010111100100001000111100111110010101012111221222212211122121112112112221111211222212122112211221112212211122211111111111111111", "positions_angstrom": [[7.856, 2.306, 10.259], [5.072, 6.774, 6.592], [5.174, 6.564, 10.178], [8.033, 4.088, 11.969], [1.025, 7.999, 12.27], [7.881, 7.636, 6.255], [1.552, 8.604, 6.597], [3.229, 8.976, 13.635], [4.209, 5.287, 9.911], [4.148, 9.952, 6.43], [8.373, 9.24, 10.735], [3.189, 5.437, 11.165], [2.979, 3.093, 6.499], [5.913, 2.207, 11.903], [3.766, 5.393, 8.322], [9.77, 1.144, 8.687], [4.413, 2.364, 6.731], [2.021, 6.58, 16.684], [8.202, 1.289, 9.09], [4.866, 3.8, 10.113], [1.189, 4.68, 8.081], [5.832, 3.13, 6.423], [1.157, 0.026, 12.833], [2.469, 7.542, 7.462], [9.342, 5.638, 5.534], [0.09, 7.317, 11.222], [3.806, 7.959, 14.748], [9.357, 4.074, 5.98], [6.7, 7.83, 8.446], [0.802, 9.751, 7.461], [0.963, 6.584, 10.05], [0.252, 5.694, 8.942], [4.373, 0.968, 5.882], [9.897, 6.681, 7.942], [2.63, 5.498, 5.999], [7.644, 5.935, 10.056], [3.447, 0.871, 8.884], [3.26, 6.745, 17.834], [0.663, 10.176, 10.233], [8.088, 1.795, 13.18], [9.61, 6.154, 11.904], [7.42, 2.819, 6.703], [1.883, 1.278, 8.701], [3.554, 3.039, 12.236], [0.444, 3.66, 5.892], [4.423, 2.023, 8.319], [1.805, 4.212, 6.624], [0.62, 0.262, 8.7], [7.04, 8.327, 11.037], [3.784, 10.035, 8.022], [9.432, 7.019, 6.401], [6.34, 7.835, 6.869], [1.654, 4.41, 13.215], [9.816, 4.532, 9.887], [6.62, 7.185, 9.928], [1.616, 3.551, 10.57], [8.34, 2.939, 5.294], [7.462, 1.465, 7.636], [7.229, 7.2, 15.683], [3.922, 1.102, 10.452], [4.56, 2.498, 11.072], [8.703, 5.173, 10.971], [2.375, 4.167, 11.823], [3.541, 6.37, 7.047], [8.438, 3.956, 7.378], [7.857, 10.285, 9.62], [2.795, 9.296, 5.725], [7.517, 2.485, 11.879], [5.598, 9.187, 6.305], [9.501, 8.159, 10.323], [0.24, 7.899, 5.858], [0.101, 0.348, 11.648], [7.59, 3.276, 21.687], [0.859, 7.078, 17.708], [1.986, 6.824, 19.672], [9.47, 5.476, 15.957], [7.589, 10.277, 21.688], [3.751, 1.522, 22.185], [8.932, 3.338, 17.955], [1.086, 6.771, 23.28], [7.634, 1.524, 23.645], [10.118, 6.773, 21.886], [10.117, 3.273, 21.888], [7.759, 3.297, 19.58], [2.381, 5.022, 23.656], [1.086, 3.271, 23.28], [8.364, 8.576, 19.853], [0.976, 3.1, 17.774], [8.781, 1.515, 20.029], [7.633, 5.024, 23.643], [6.34, 3.271, 23.274], [3.452, 8.463, 19.941], [9.003, 5.022, 22.172], [2.148, 3.268, 19.495], [4.767, 5.211, 18.349], [7.451, 0.003, 19.531], [10.44, 1.522, 23.7], [1.002, 5.063, 19.452], [8.614, 10.393, 17.942], [5.194, 1.521, 23.706], [6.401, 4.778, 19.356], [5.821, 10.025, 18.438], [1.086, 10.271, 23.28], [10.439, 5.023, 23.702], [2.34, 6.775, 21.698], [5.388, 5.292, 16.493], [10.318, 4.915, 17.635], [8.789, 5.016, 20.125], [4.587, 1.405, 18.161], [10.116, 10.271, 21.889], [0.674, 10.172, 17.937], [3.492, 1.494, 19.997], [4.864, 10.272, 21.893], [6.34, 6.77, 23.274], [2.381, 1.525, 23.657], [5.193, 8.52, 23.705], [4.508, 8.594, 18.081], [9.004, 1.522, 22.173], [0.966, 1.537, 19.688], [2.338, 3.276, 21.697], [7.591, 6.775, 21.687], [7.553, 6.594, 19.576], [0.794, 8.48, 19.842], [2.381, 8.524, 23.654], [3.753, 8.521, 22.183], [5.77, 7.15, 18.749], [9.825, 8.602, 18.129], [5.193, 5.021, 23.705], [7.632, 8.523, 23.642], [6.394, 1.868, 19.057], [1.939, 10.264, 19.622], [10.129, 1.531, 17.932], [10.439, 8.52, 23.702], [4.864, 3.271, 21.893], [4.808, 6.756, 14.434], [6.34, 10.27, 23.275], [9.004, 8.521, 22.172], [8.874, 6.643, 18.124], [4.307, 1.562, 16.255], [1.688, 5.058, 16.422], [4.865, 6.771, 21.891], [3.751, 5.021, 22.184], [2.338, 10.278, 21.698], [3.484, 5.183, 20.052], [10.3, 1.919, 11.415], [3.812, 3.384, 18.215], [8.672, 6.878, 16.135], [2.02, 0.17, 15.568], [7.746, 9.838, 14.953], [0.234, 3.087, 10.53], [3.252, 10.267, 18.063], [9.925, 3.461, 14.242], [2.345, 7.457, 15.406], [9.123, 10.064, 11.943], [4.46, 8.746, 16.056], [3.808, 3.879, 14.903], [9.472, 8.345, 16.215], [10.187, 1.403, 15.988], [5.939, 6.452, 15.538], [1.897, 9.104, 12.803]]}, "structure_after_r2SCAN": {"cell_angstrom": [10.5, 10.5, 29.0], "elements": "O O O O O O Si O Si Si Si O O O O O Si Si Si O O O O O O Si Si Si O O O Si O O O O Si O O O O Si O O O O Si Si O O Si Si O O Si O O O O O Si Si Si Si O O O Si O O O Si O O Hf O O Hf O Hf O O O Hf O Hf O O O O Hf O Hf Hf Hf Hf O O O O O O Hf O O O Hf O Hf O O O O Hf O O Hf Hf O O O Hf O O Hf O Hf O O O Hf Hf O O O Hf Hf O O O O Hf O O O O Be Ra Ra Be O Ra O O O Ra O O Be Be", "tags": "1011100110110100010100100110001000010111100100001000111100111110010101012111221222212211122121112112112221111211222212122112211221112212211122211111111111111111", "positions_angstrom": [[7.806, 2.323, 10.222], [5.072, 6.774, 6.592], [5.162, 6.546, 10.19], [7.902, 4.19, 11.859], [0.989, 8.087, 12.255], [7.881, 7.636, 6.255], [1.552, 8.604, 6.597], [3.144, 9.429, 13.467], [4.187, 5.278, 9.917], [4.148, 9.952, 6.43], [8.309, 9.266, 10.714], [3.138, 5.429, 11.139], [2.979, 3.093, 6.499], [5.891, 2.192, 11.876], [3.766, 5.393, 8.322], [9.77, 1.144, 8.687], [4.413, 2.364, 6.731], [1.74, 7.295, 16.596], [8.202, 1.289, 9.09], [4.832, 3.791, 10.125], [1.189, 4.68, 8.081], [5.832, 3.13, 6.423], [0.951, 0.148, 12.819], [2.469, 7.542, 7.462], [9.342, 5.638, 5.534], [0.067, 7.373, 11.215], [3.61, 8.538, 14.708], [9.357, 4.074, 5.98], [6.7, 7.83, 8.446], [0.802, 9.751, 7.461], [0.932, 6.616, 10.044], [0.252, 5.694, 8.942], [4.373, 0.968, 5.882], [9.897, 6.681, 7.942], [2.63, 5.498, 5.999], [7.654, 5.99, 9.956], [3.447, 0.871, 8.884], [2.986, 7.452, 17.74], [0.616, 10.213, 10.241], [8.075, 2.002, 13.177], [9.572, 6.189, 11.868], [7.42, 2.819, 6.703], [1.883, 1.278, 8.701], [3.501, 3.053, 12.248], [0.444, 3.66, 5.892], [4.423, 2.023, 8.319], [1.805, 4.212, 6.624], [0.62, 0.262, 8.7], [6.991, 8.342, 11.022], [3.784, 10.035, 8.022], [9.432, 7.019, 6.401], [6.34, 7.835, 6.869], [1.516, 4.45, 13.102], [9.804, 4.554, 9.866], [6.588, 7.201, 9.924], [1.609, 3.521, 10.492], [8.34, 2.939, 5.294], [7.462, 1.465, 7.636], [6.996, 7.766, 15.392], [3.897, 1.1, 10.453], [4.515, 2.496, 11.099], [8.669, 5.23, 10.904], [2.317, 4.143, 11.771], [3.541, 6.37, 7.047], [8.438, 3.956, 7.378], [7.814, 10.279, 9.559], [2.795, 9.296, 5.725], [7.477, 2.565, 11.837], [5.598, 9.187, 6.305], [9.467, 8.208, 10.326], [0.24, 7.899, 5.858], [-0.04, 0.446, 11.6], [7.237, 4.018, 21.597], [0.592, 7.816, 17.62], [1.676, 7.558, 19.572], [9.229, 6.21, 15.872], [7.236, 11.019, 21.598], [3.398, 2.264, 22.094], [8.63, 4.055, 17.844], [0.733, 7.513, 23.19], [7.28, 2.266, 23.554], [9.765, 7.515, 21.796], [9.764, 4.015, 21.798], [7.471, 4.029, 19.473], [2.028, 5.764, 23.566], [0.733, 4.013, 23.19], [8.056, 9.319, 19.778], [0.672, 3.858, 17.719], [8.468, 2.259, 19.967], [7.28, 5.766, 23.553], [5.988, 4.013, 23.184], [3.14, 9.198, 19.848], [8.65, 5.764, 22.082], [1.844, 3.995, 19.396], [4.488, 5.923, 18.281], [7.174, 0.742, 19.43], [10.087, 2.264, 23.61], [0.696, 5.808, 19.379], [8.321, 11.127, 17.836], [4.841, 2.263, 23.615], [6.1, 5.512, 19.321], [5.504, 10.736, 18.442], [0.734, 11.013, 23.19], [10.086, 5.765, 23.612], [1.987, 7.517, 21.608], [5.252, 5.902, 16.502], [10.009, 5.654, 17.561], [8.485, 5.735, 20.048], [4.325, 2.122, 18.074], [9.763, 11.014, 21.799], [0.39, 10.88, 17.82], [3.175, 2.222, 19.921], [4.511, 11.014, 21.802], [5.987, 7.513, 23.183], [2.028, 2.267, 23.567], [4.84, 9.263, 23.615], [4.215, 9.322, 17.992], [8.65, 2.264, 22.082], [0.67, 2.252, 19.581], [1.985, 4.018, 21.607], [7.238, 7.518, 21.597], [7.253, 7.327, 19.492], [0.487, 9.21, 19.754], [2.028, 9.266, 23.564], [3.4, 9.264, 22.093], [5.479, 7.88, 18.65], [9.53, 9.322, 18.003], [4.84, 5.764, 23.615], [7.28, 9.265, 23.552], [6.132, 2.6, 18.918], [1.64, 10.988, 19.494], [9.863, 2.247, 17.787], [10.086, 9.263, 23.612], [4.511, 4.014, 21.802], [4.475, 7.222, 14.477], [5.987, 11.013, 23.184], [8.651, 9.264, 22.082], [8.633, 7.356, 18.121], [4.229, 2.232, 16.176], [1.42, 5.782, 16.302], [4.512, 7.513, 21.801], [3.398, 5.763, 22.094], [1.985, 11.02, 21.608], [3.169, 5.915, 19.976], [10.181, 2.0, 11.312], [3.51, 4.098, 18.122], [8.428, 7.578, 15.867], [1.837, 0.832, 15.337], [7.391, 10.536, 14.947], [0.198, 3.136, 10.477], [2.966, 10.994, 17.93], [9.63, 4.154, 14.178], [2.086, 8.244, 15.369], [8.989, 10.17, 11.886], [4.295, 9.387, 15.956], [3.594, 4.514, 14.89], [9.168, 9.007, 16.121], [9.989, 2.129, 15.886], [5.715, 7.01, 15.47], [1.76, 9.306, 12.763]]}, "run_times": ["melt and quench of 2 cells with the learned potential PET-MAD, 64 runs (160 atoms): 2,158 to 6,108 s each on 4 vCPUs (AMD EPYC, Intel Xeon).", "r²SCAN relaxation, 128 runs (160 atoms): 242 to 1,417 s each on 16 vCPUs (AMD EPYC, Intel Xeon).", "HSE06 single point, 4 runs (160 atoms): 644 to 973 s each on 16 vCPUs (AMD EPYC, Intel Xeon)."]}